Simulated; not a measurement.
{"formula": "Sr2O(CN2)", "space_group": "R-3m", "property": "point defect", "of": {"defect": "O vacancy"}, "method": {"name": "HSE06 supercell at one k-point, with the atoms held where r²SCAN left them after a search in PBEsol, and corrected for its size", "program": "VASP 6.6.1, with our DFT code for the band gap and the permittivities, and pydefect 0.10.1 for the correction", "known_error": "Seven anion vacancies' levels were 0.5 eV from measured ones on average."}, "notes": ["Charges from +2 to 0 were calculated, in a supercell of 48 atoms whose images lie 9.9 Å apart. There, at one mean-value k-point, away from Γ, VASP relaxed six defect structures with PBEsol, and then, with r²SCAN, the best at each charge that the defect held. A relaxation stops, often at its first step in the second functional, once it is predicted to gain under 4 meV more in the first or 8 meV in the second, and that gain is counted. One that runs out of steps may have up to 50 meV left. The size correction (after Kumagai and Oba) uses a static permittivity of 10.6 to 11.8 by axis.", "The remaining notes are on the crystal's structure and ground state.", "The gap in r²SCAN is typically 20 to 30% too narrow, by our tests."], "caution": "Some of these results are doubtful; see the notes after them.", "values": {"host_band_gap_eV": 4.91, "stable_charges": [2, 1, 0], "further_charges_may_be_stable": true, "transition_levels": [{"charges": "+2/+1", "above_valence_band_eV": 1.77, "below_conduction_band_eV": 3.14}, {"charges": "+1/0", "above_valence_band_eV": 3.24, "below_conduction_band_eV": 1.67}]}, "structure": {"cell": {"a": 3.806, "c": 24.217}, "sites": [["Sr", "6c", 0, 0, 0.2268], ["C", "3a", 0, 0, 0], ["O", "3b", 0, 0, 0.5], ["N", "6c", 0, 0, 0.0507]], "relaxed_in": "r²SCAN", "starting_structure": "a calculated one, made by putting other elements into a structure from the Materials Project or the Crystallography Open Database and relaxing it with the learned potential PET-OMat"}, "ground_state": {"method": "r²SCAN", "program": "our DFT code", "energy_above_hull_meV_per_atom": 27, "magnetic_order": "none"}, "notes_on_the_results": {"notes": ["VASP then ran HSE06 on three of the defect's structures and on the perfect cell, with the atoms held. Those are the states that were stable in r²SCAN or might become so, and the hybrid hasn't tested any other charge. The valence-band top is the perfect cell's highest level, moved by r²SCAN's step from its k-point to the true top, and the gap of 4.9 eV is HSE06's by our DFT code.", "As the Fermi level rises through the gap, the defect's charge goes from +2 to +1, then 0. (+2/+1) lies 1.77 eV above the valence-band top and 3.14 eV below the conduction-band bottom. (+1/0) lies 3.24 eV above the valence-band top and 1.67 eV below the conduction-band bottom. No negative state was found to be stable in the gap.", "Counting from the valence-band top, the study from r²SCAN's energies, in the same gap, has (+2/+1) at 1.72 eV; (+1/0) at 3.31 eV.", "At a charge of +2, its 6 nearest Sr (at first 2.64 Å away) move about 0.3 Å outwards. At a charge of +1, with one unpaired electron and 70% of the atoms' spin on six Sr, its 6 nearest Sr (at first 2.64 Å away) move about 0.2 Å outwards. At a charge of 0, its 6 nearest Sr (at first 2.64 Å away) move about 0.1 Å outwards.", "No run was made at a negative charge, since the search stops where PBEsol shows no level of the defect's own for more electrons, so such a state isn't ruled out.", "The study in r²SCAN has these doubts, which the hybrid hasn't tested. With the Fermi level at the conduction-band bottom, N on O's site and a distant vacancy of N together cost 1.2 eV less, so there this vacancy may turn into such a pair.", "HSE06 often makes so wide a gap too narrow, by a few tenths of an eV or, in the widest, by over 2 eV, so levels may lie further from one edge or both than is given, and one just inside the true gap may be missed."]}, "run_times": {"this_property": ["Our DFT code, r²SCAN single point (6 atoms, 100 k-points): 4 s on 4 vCPUs (AMD EPYC).", "Our DFT code, HSE06 single point with band energies (6 atoms, 50 k-points, bands at 2 k-points): 16 s on 16 vCPUs (AMD EPYC).", "Our DFT code, r²SCAN single point with band energies (6 atoms, 256 k-points, bands at 4 k-points): 6 s on 4 vCPUs (AMD EPYC).", "Our DFT code, r²SCAN DFPT Γ-point phonons, permittivity and Born charges with their ground state (6 atoms, 100 k-points, further k-points of its own for the field's response): 22 s on 4 vCPUs (AMD EPYC).", "pydefect, finite-size charge corrections, 8 runs: 2 s each on 4 vCPUs, summing to 16 s.", "Its runs, timed or not, include those on the perfect crystal, and the semilocal search for the defect's structures."]}}